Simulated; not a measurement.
{"film": "amorphous In–Ga–Zn oxide (In:Ga:Zn = 3:1:1)", "defect": "a proton", "series": "Protons in whole cells of amorphous In–Ga–Zn oxides, from film to film", "method": "Plane-wave PAW DFT in our DFT code, at the one k-point (¼, ¼, ¼) and at the film's own fixed lattice. r²SCAN found the structures, with the middle of a smooth cutoff at 330 eV in the searches and then at 540 eV. HSE06, DD-PBE0 and HISS are single points at those structures, at 510 eV. DD-PBE0 has 1/ε∞ = 0.26 of exact exchange, by the film's calculated ε∞, and HISS is a double range-separated hybrid. An even number of electrons was relaxed without spin, and then tested for a lower magnetic state in r²SCAN, but not in the hybrids. \"HSE06, relaxed\" has each structure converged again in HSE06. The search alone was at the k-point (½, ½, ½). A site is named by the metals about its O in the perfect film. The proton was relaxed from three starts on every O, and from more on the lower ones, with no anneal of the film. The hydride was relaxed in holes throughout the cell, and again about the lowest. A minimum or a hop wasn't kept if its atoms that move over 0.5 Å are 20 or more, and form a chain across the cell, and so join their own images. A glass can relax for good when it's disturbed. So at low or limiting minima the defect was undone and the film relaxed, and any gain of over 0.05 eV was added back there, and at each minimum that is nearer to that film than to the first. That test can miss a gain, so a low site may still owe some of its depth to one. It can also find a gain that a form hadn't taken, which puts that form too high. At −1, H was also searched throughout the cell as a hydroxyl beside two electrons that metals trap, mostly by drawing two metals together as the O between them made way. That search was at (¼, ¼, ¼), and passed over any form whose undoing left the glass itself lower. Each such form has its own correction for images. It had no hops, so how fast it arises is unknown. The table's energies are r²SCAN single points at 540 eV on the search's structures. An O's lowest minimum may also be one that the search for hops came upon, and the low sites were searched hardest. The cell's lowest were relaxed again at 540 eV. A linear fit of ours, of the hybrids' energies to interatomic distances, then picked any further minima of charge +1 that a hybrid might put under the lowest, and up to three of those were converged too. One was passed over if it lay in another relaxed film, or if its own or a neighbour's undoing showed a gain in r²SCAN, or by that fit one of over half its depth in a hybrid. No value is the fit's. A formation energy has the Fermi level at the same method's conduction edge, with the atoms at rest, counts O from ½O₂ and H from ½H₂, and has Kumagai and Oba's correction for a charge's images, as the mean over the cell's converged structures at that charge. The level is the Fermi level at which the lowest forms that were found at the two charges tie, wherever they lie in the cell. It's counted from that edge, so one in the gap is negative. Lengths, charges and harmonic wavenumbers are r²SCAN's. In, Ga and Zn count as bonded to O within 2.65, 2.35 and 2.5 Å, and to H within 2.45, 2.2 and 2.25. A bond to O is broken or made if it passes that by 0.15 Å on both sides.", "film's_making": "The film is modelled by 8 cubic, periodic and stoichiometric cells of 168 atoms, with no surface and no hydrogen of their own. A learned potential cooled each from a melt, at 10 K/ps from 1,900 to 700 K, at no pressure. r²SCAN relaxed the cells to zero pressure, though a cube keeps a shear stress of about 1 GPa, and aged them: it put a vacancy (neutral, and +2) or a proton at each O, or a hydride beside each metal atom, relaxed, undid that and relaxed again, and kept any form that was over 0.04 eV lower with no O–O or metal–metal bond. A wider search can still find lower ones. A sputtered or ALD film isn't made so, and its structure may differ.", "known_errors": "In six cells of different compositions, r²SCAN's search for the proton went on with more starts at every O and about 70% more hops, which lowered the lowest site in one, by 0.06 eV. An anneal by a learned potential, of 32 ps at up to 900 K, then led to a deeper site in two, by 0.12 and 0.18 eV (9 and 15% of the long-range barrier), or in all six, by up to 0.5, if changes that span the cell count. None of those cells was of lowered density. Some of a site's depth in a hybrid may be a gain of the film's that r²SCAN lacks. The remaining tests were of defects at single sites in such films. Forms in five compositions were relaxed again in cells eight times as large, in r²SCAN at the lower cutoff and with no new search. Some bare vacancies then gave their electrons to the band, and fell by 0.4 to 1.5 eV (30% of r²SCAN's gap or more), so the small cell can hold forms that a film wouldn't. They were all three neutral ones whose filled level lay within 0.3 eV of the conduction edge, three of 13 from there to 0.7, and seven of nine at +1 within 0.6, but none of 13 deeper forms. With electrons kept at the defect, 39 levels moved by 0.05 eV (root mean square; 4% of that gap), and 81 formation energies by 0.06, but 20 others, in which more than five atoms move over 0.5 Å, by 0.18 (15%). At the same structures, 16 r²SCAN levels differed in VASP by 0.04 eV, and 40 formation energies by 0.07 (root mean squares; 3 and 5% of the gap). From each method's conduction edge, 29 levels lay on average 0.57 eV higher in r²SCAN than in the RPA with G₀W₀'s edge, and 0.40 higher in HSE06 (19 and 14% of G₀W₀'s gap). DD-PBE0's and HISS's differed from the RPA's by 2 and 5% of it (root mean squares), though their gaps are 17% wider. Those tests were made before the hydroxyl was searched at −1. With about twice the starts its energy stayed within 0.05 eV at 17 of 24 sites, fell at six, by up to 0.3 eV (about 25% of r²SCAN's gap), and rose at one, by 0.4. A site then also starts from the whole cell's other minima, which lowered about one in eight, by a median of 0.3 eV and up to 1.2. Others may be missed by as much. In cells eight times as large, 20 forms with two electrons trapped beside one H were relaxed again too. Five of the nine whose filled level lay over r²SCAN's conduction edge or within 0.3 eV of it gave them to the band, but none of 11 deeper ones. With their electrons kept, their levels moved by 0.05 eV (root mean square; 3% of r²SCAN's gap). With the hydroxyl, 13 r²SCAN levels differed in VASP by 0.02 eV (2% of the gap), and 11 lay on average 0.57 eV over the RPA's, HSE06's 0.36 over, DD-PBE0's 0.04 under and HISS's 0.06 over (19, 12, 1 and 2% of G₀W₀'s gap). The correction for images puts its whole charge at the H, which by a model of two point charges lowers its level by about 0.02 eV.", "lab_check": "We found no measured thermodynamic level or formation energy of this defect in an amorphous film, so those and their trends with composition are unchecked. r²SCAN and HSE06 make H a shallow donor in crystalline ZnO, In₂O₃ and β-Ga₂O₃, as H or muonium is observed to be, while DD-PBE0 and HISS put its (+1/−1) level 0.3 eV under β-Ga₂O₃'s conduction edge. In dense amorphous InGaZnO₄ each method makes the lowest H⁺ stabler than the lowest H⁻ up to the conduction edge, in all eight cells, and in HSE06 no neutral atom was stable at any of 58 sites, as measured carriers and muons imply. A hydroxyl beside two trapped electrons, which was searched after that check, is stabler than the cell's lowest H⁺ at the edge in one of them in DD-PBE0 and HISS, and in none in r²SCAN or HSE06. With no bar set, H⁻'s filled level there (at the 50 or so sites where it stood out from the valence band) was on average 27% shallower in HSE06 than a measured state that grows with H but may be OH's, and 3 to 6% deeper in HISS and DD-PBE0. Five of hydrogen's harmonic wavenumbers in crystalline ZnO and In₂O₃ were 5.3% from measured ones in r²SCAN (root mean square, with the stretches' anharmonicity taken out), which just misses our bar of 5%. HSE06's gap of amorphous InGaZnO₄ is 21% under measured ones, and DD-PBE0's and HISS's are 8 to 9% over.", "cell": {"name": "cell 4", "atoms": "In42 Ga14 Zn14 O98", "side_Å": 13.01, "film's_density_g/cm³": 6.27, "defects_per_cm³": "5e+20"}, "table_in_r²SCAN": {"columns": "the O and its metals; and at its lowest minimum, H's distances to that O and to the next in Å, the furthest move of an atom of the film in Å, and the energy. Energies are in eV, over the table's lowest.", "rows": ["70 In3Zn 0.971 2.31 1.6 0.39", "71 In2GaZn 0.994 1.68 0.4 1.39", "72 InGaZn2 0.973 2.09 1.6 0.84", "73 In2Ga 0.976 2.14 0.3 0.91", "74 In3 1.014 1.52 0.5 0.64", "75 In2Ga 0.969 2.17 0.2 0.70", "76 In2Ga 0.980 2.01 0.4 0.93", "77 Ga2Zn 0.988 1.82 0.4 1.12", "78 InGaZn 0.981 2.25 0.3 0.70", "79 In2Ga2 0.992 1.79 0.6 0.72", "80 In4 0.986 2.01 0.7 0.91", "81 In2Zn2 1.031 1.48 0.3 0.43", "82 In3 0.978 1.88 0.4 0.42", "83 In2Zn 0.976 2.40 1.1 0.54", "84 In3Ga 0.990 1.82 0.9 0.87", "85 In3Zn 0.981 1.94 1.0 0.49", "86 InGa2Zn 0.985 1.92 1.2 0.48", "87 In3Zn 0.983 1.93 0.7 0.65", "88 In2Ga 0.969 2.37 0.3 1.55", "89 In2Zn 1.000 1.66 0.3 0.55", "90 In2GaZn 0.974 2.31 0.7 0.89", "91 In2Ga2 1.020 1.55 0.6 1.03", "92 In2Zn2 0.977 1.94 1.2 0.70", "93 In3Ga 0.969 2.21 0.3 1.11", "94 Ga2Zn 0.978 1.85 1.1 0.33", "95 In3Zn 0.982 1.92 0.8 0.49", "96 In4 1.050 1.36 1.2 0.00", "97 In2Zn2 0.982 2.02 0.6 1.05", "98 InGa2 0.996 1.97 0.2 1.39", "99 In3Ga 0.978 1.86 0.8 1.14", "100 In2Ga 0.988 1.75 0.6 0.40", "101 In3 1.010 1.68 0.4 0.17", "102 In3Zn 0.980 1.90 0.9 0.70", "103 InGaZn 0.977 2.21 0.3 0.96", "104 In2Ga 1.024 1.53 1.1 0.77", "105 In2Ga2 1.019 1.55 0.6 1.44", "106 In4 1.007 1.56 0.5 0.36", "107 In3 0.980 2.02 0.8 0.66", "108 In2Zn2 0.989 1.90 0.6 0.27", "109 In2Zn 0.975 2.47 0.2 0.28", "110 In3Ga 0.977 1.99 0.4 1.39", "111 In3Zn 0.984 2.04 0.8 1.14", "112 In2Ga 1.021 1.53 0.6 0.53", "113 In3Ga 0.999 1.75 0.6 0.97", "114 In2Zn 0.978 2.25 0.3 0.53", "115 In3Ga 1.001 1.71 0.7 1.27", "116 In2Ga2 0.984 1.95 0.6 1.16", "117 GaZn2 1.040 1.54 0.8 0.42", "118 In2Zn 0.969 2.57 0.3 0.28", "119 In4 0.977 1.93 0.7 1.36", "120 In3Ga 0.967 2.19 0.8 0.98", "121 In2Ga 0.979 2.14 0.3 0.47", "122 In2Ga 1.013 1.54 0.8 1.42", "123 In2Ga 0.987 1.86 0.3 0.64", "124 In3 0.975 2.11 0.2 0.74", "125 InZn3 0.991 1.70 1.1 0.16", "126 In2GaZn 0.990 1.97 1.0 1.01", "127 In4 0.993 1.74 0.7 1.08", "128 In2Zn2 0.995 1.74 0.6 0.88", "129 In3Ga 0.981 1.91 0.5 1.06", "130 GaZn2 1.039 1.59 1.2 0.77", "132 InGaZn 0.970 2.52 0.2 0.57", "133 In4 1.001 1.72 0.8 0.51", "134 In3 0.976 1.88 0.3 0.84", "135 In2Ga 0.987 2.03 0.4 1.12", "136 In3Zn 0.985 1.76 1.1 0.59", "137 In4 0.982 1.80 0.5 1.39", "138 In2Zn2 0.985 2.02 1.1 0.46", "139 Zn4 0.966 2.57 1.1 0.79", "140 In2Ga 0.971 2.73 0.3 1.27", "141 In3 1.014 1.67 0.4 0.20", "142 In2Ga 0.974 2.17 0.3 0.48", "143 In3 0.973 2.25 0.6 0.70", "144 InZn3 1.000 1.65 0.8 0.11", "145 In4 0.981 2.03 0.5 1.14", "146 In3Zn 0.969 2.24 0.4 0.81", "147 In2Ga 0.974 2.04 0.7 1.00", "148 In2Ga 1.013 1.63 0.3 0.65", "149 In4 1.031 1.46 0.5 0.26", "150 In2Zn2 0.990 1.93 0.5 1.09", "151 In3Zn 0.990 1.73 1.1 1.00", "152 In4 0.990 1.99 0.7 1.11", "153 In2Zn 0.977 1.98 0.2 0.33", "154 InGa2 1.009 1.74 0.7 0.96", "155 In4 1.030 1.52 1.1 1.68", "156 In2Ga 0.977 2.14 0.3 0.78", "157 In2Zn2 0.980 1.83 0.7 0.98", "158 In3Ga 0.988 1.82 0.8 1.64", "159 In2Ga 0.970 2.40 0.3 0.36", "160 In3Ga 0.983 1.82 0.3 1.22", "161 In3Ga 0.980 1.86 0.6 1.54", "162 In3Zn 0.977 2.13 1.2 0.38", "164 In4 0.976 2.11 0.9 1.48", "165 In3Zn 0.973 2.44 0.5 0.96", "166 In3 0.975 2.06 0.5 0.25", "167 In2Ga 0.967 2.57 0.4 0.42"], "mean_eV": 0.8, "standard_deviation_eV": 0.39, "mean_by_metals_eV": {"In2Zn": "0.42 at 6 sites", "In3": "0.51 at 9 sites", "In3Zn": "0.69 at 11 sites", "In2Zn2": "0.73 at 8 sites", "InGaZn": "0.74 at 3 sites", "In2Ga": "0.80 at 18 sites", "In4": "0.94 at 12 sites", "In2Ga2": "1.09 at 4 sites", "In2GaZn": "1.10 at 3 sites", "In3Ga": "1.20 at 11 sites"}}, "O_on_which_no_minimum_was_kept": {"In3Zn": 1, "InGa2Zn": 1}, "cell's_gap_eV": {"r²SCAN": 1.3, "HSE06": 2.39, "DD-PBE0": 3.17, "HISS": 3.3, "HSE06, relaxed": 2.48}, "lowest_at_charge_+1": [{"site": "O 96 (In4)", "its_metals_in_the_perfect_film_(and_how_many_O_each_has)": "In at 2.14 Å (6 O), In at 2.17 Å (6 O), In at 2.19 Å (5 O), In at 2.21 Å (6 O)", "hydrogen_is": "a hydroxyl", "hydrogen": [{"nearest_O_Å": 1.05, "next_O_Å": 1.36, "between_those_O_Å": 2.39, "nearest_O's_metals": "In at 2.13 Å (5 O), In at 2.21 Å (6 O), In at 2.33 Å (6 O)", "Bader_charge_e": 0.63}], "H's_wavenumbers_cm⁻¹": [2151, 1354, 1087], "film's_change": {"furthest_move": "Zn by 1.19 Å", "move_over_0.5_Å": "1 Zn, 2 In and 1 O", "bonds_broken": "2 In–O and 2 Zn–O", "bonds_made": "1 Zn–O"}, "atoms_within_3.5_Å_xyz": "H 0.00 0.00 0.00; O -0.37 -0.60 0.77; O 0.38 1.07 -0.76; In -2.49 0.02 0.02; In 1.27 -0.28 2.22; In 2.46 1.06 -0.74; In -0.43 -2.73 0.61; In -0.10 2.80 0.47; O -2.01 -0.09 -2.09; In -0.60 1.59 -2.49; O -2.12 2.15 0.24; O 0.92 1.90 2.17; O 2.98 0.15 0.97; O -2.28 -2.20 -0.46; O 2.49 -1.01 -1.82; O 1.47 -2.56 1.63", "formation_energy_eV": {"r²SCAN": -1.41, "HSE06": -1.12, "DD-PBE0": -0.77, "HISS": -0.62, "HSE06, relaxed": -1.08}}, {"site": "O 144 (InZn3)", "its_metals_in_the_perfect_film_(and_how_many_O_each_has)": "Zn at 1.96 Å (4 O), Zn at 2.06 Å (5 O), In at 2.08 Å (5 O), Zn at 2.14 Å (4 O)", "hydrogen_is": "a hydroxyl", "hydrogen": [{"nearest_O_Å": 0.999, "next_O_Å": 1.65, "between_those_O_Å": 2.62, "nearest_O's_metals": "Zn at 1.99 Å (4 O), In at 2.13 Å (5 O), Zn at 2.41 Å (5 O)", "Bader_charge_e": 0.62}], "H's_wavenumbers_cm⁻¹": [3042, 1156, 1029], "film's_change": {"furthest_move": "Zn by 0.79 Å", "move_over_0.5_Å": "1 Zn", "bonds_broken": "1 Zn–O", "bonds_made": "1 Zn–O"}, "atoms_within_3.5_Å_xyz": "H 0.00 0.00 0.00; O 0.00 -0.93 0.37; O 0.39 1.34 -0.89; Zn -0.25 -1.98 -1.31; Zn 2.11 1.23 0.12; In -1.03 -0.94 2.24; Zn 1.28 0.55 -2.45; O -1.28 1.20 2.24; Zn 1.98 -1.16 1.73; O 1.33 -1.39 -2.39; O 3.02 -0.52 0.26; Ga -0.48 2.95 -0.96; O -2.23 -1.73 -1.62; O 1.85 1.96 1.90; O 0.77 -0.69 3.24", "formation_energy_eV": {"r²SCAN": -1.29, "HSE06": -1.19, "DD-PBE0": -0.86, "HISS": -0.9, "HSE06, relaxed": -1.14}}], "lowest_H⁻_at_charge_−1,_from_169_starts": [{"hydrogen_is": "H on metal", "hydrogen": [{"nearest_O_Å": 2.354, "its_metals": "Ga at 1.67 Å (4 O), In at 1.79 Å (5 O)", "Bader_charge_e": -0.46}], "H's_wavenumbers_cm⁻¹": [2006, 791, 588], "film's_change": {"furthest_move": "O by 0.19 Å"}, "atoms_within_3.5_Å_xyz": "H 0.00 0.00 0.00; Ga -1.35 -0.31 -0.92; In 1.05 0.00 1.45; O -1.91 1.37 -0.13; O -0.20 -0.81 -2.30; O 2.49 -0.17 -0.13; O -2.30 -1.26 0.37; Zn 1.80 -0.97 -1.78; O 0.91 -2.40 1.06; O 0.73 2.19 1.65; O -0.78 -0.63 2.67; In -1.08 -2.53 1.68; In -2.64 0.37 1.89; In -1.06 3.10 0.83", "formation_energy_eV": {"r²SCAN": 1.07, "HSE06": 0.97, "DD-PBE0": 0.62, "HISS": 0.61, "HSE06, relaxed": 0.92}}, {"hydrogen_is": "H on metal", "hydrogen": [{"nearest_O_Å": 2.47, "its_metals": "Ga at 1.66 Å (4 O), In at 1.83 Å (5 O)", "Bader_charge_e": -0.46}], "H's_wavenumbers_cm⁻¹": [1912, 775, 667], "film's_change": {"furthest_move": "O by 0.73 Å", "move_over_0.5_Å": "1 O", "bonds_broken": "1 In–O", "bonds_made": "1 In–O and 1 Ga–O"}, "atoms_within_3.5_Å_xyz": "H 0.00 0.00 0.00; Ga -1.20 0.17 -1.13; In 1.24 0.51 1.25; O 1.27 -1.91 0.92; O -1.59 1.87 -0.31; O 0.03 -0.26 -2.47; O -0.64 -0.22 2.44; O -2.54 -0.63 -0.03; O 2.65 0.40 -0.32; In -0.66 -2.21 1.61; Zn 2.05 -0.43 -1.99; In -2.45 0.85 1.68; O 0.96 2.68 1.43; O -0.87 -3.08 -1.36", "formation_energy_eV": {"r²SCAN": 1.14, "HSE06": 1.09, "DD-PBE0": 0.75, "HISS": 0.82, "HSE06, relaxed": 1.04}}], "level_(+1/−1)_with_H⁻_alone_at_−1,_from_the_conduction_edge_eV": {"r²SCAN": 1.24, "HSE06": 1.08, "DD-PBE0": 0.74, "HISS": 0.76, "HSE06, relaxed": 1.03}, "methods_agree_on_its_sign": true, "lowest_hydroxyls_beside_two_trapped_electrons_at_charge_−1,_from_377_starts": [{"hydrogen_is": "a hydroxyl", "hydrogen": [{"nearest_O_Å": 1.007, "next_O_Å": 1.61, "between_those_O_Å": 2.56, "nearest_O's_metals": "Ga at 1.87 Å (4 O), In at 2.31 Å (5 O)", "Bader_charge_e": 0.63}], "trapped_electrons": {"of_the_highest_filled_level": "In with 4 O has 28% (and gains 0.76 e), In with 5 O has 9% (and gains 0.28 e)", "closest_of_those_metals": "In–In at 2.91 Å, against 3.21 in the perfect film"}, "H's_wavenumbers_cm⁻¹": [2910, 1265, 847], "film's_change": {"furthest_move": "O by 1.65 Å", "move_over_0.5_Å": "9 O and 1 In", "bonds_broken": "5 In–O, 1 Ga–O and 1 Zn–O", "bonds_made": "4 In–O, 4 Ga–O and 1 Zn–O"}, "atoms_within_3.5_Å_xyz": "H 0.00 0.00 0.00; O -0.06 0.81 0.59; O 0.76 -1.17 -0.81; Ga 0.52 2.23 -0.49; In 0.99 -0.19 2.38; O -0.87 -1.10 2.60; In 1.48 -0.27 -2.59; O 1.66 1.75 -1.81; O -2.41 -0.26 -1.80; O 2.86 0.11 1.54; In 2.88 -1.52 -0.02; Ga 0.46 -2.88 -1.56", "formation_energy_eV": {"r²SCAN": 0.74, "HSE06": 0.71, "DD-PBE0": 0.39, "HISS": 0.7, "HSE06, relaxed": 0.63}, "notes": ["Here, in r²SCAN, the highest filled level lies over the conduction edge or within 0.3 eV of it, so in a larger cell the band may take its electrons.", "The film doesn't go back once this form is undone, but in r²SCAN stays 0.62 eV over where it began, which could hide a gain of its own."]}, {"hydrogen_is": "a hydroxyl", "hydrogen": [{"nearest_O_Å": 0.972, "next_O_Å": 2.48, "between_those_O_Å": 3.0, "nearest_O's_metals": "Zn at 2.00 Å (4 O), In at 2.22 Å (5 O), In at 2.40 Å (5 O)", "Bader_charge_e": 0.6}], "trapped_electrons": {"of_the_highest_filled_level": "In with 4 O has 21% (and gains 0.66 e), In with 5 O has 12% (and gains 0.37 e)", "closest_of_those_metals": "In–In at 2.78 Å, against 3.66 in the perfect film"}, "H's_wavenumbers_cm⁻¹": [3651, 803, 766], "film's_change": {"furthest_move": "O by 1.44 Å", "move_over_0.5_Å": "2 O and 1 In", "bonds_broken": "2 In–O", "bonds_made": "1 In–O and 3 Ga–O"}, "atoms_within_3.5_Å_xyz": "H 0.00 0.00 0.00; O 0.04 0.67 0.70; O 1.79 -1.71 0.18; Zn 0.14 -0.23 2.49; O 0.52 -0.24 -2.46; O -1.12 -2.24 -0.73; In 2.06 1.59 0.77; In -1.94 2.01 0.46; Zn 0.27 -2.79 0.56; Zn 1.93 -1.42 -1.73; In 0.26 2.02 -2.40; O -0.62 3.02 -0.78; O -0.09 -2.17 2.49; O 2.09 2.34 -1.16; In -0.90 -1.90 -2.80", "formation_energy_eV": {"r²SCAN": 0.81, "HSE06": 0.82, "DD-PBE0": 0.51, "HISS": 0.9, "HSE06, relaxed": 0.74}, "notes": ["Here, in r²SCAN, the highest filled level lies over the conduction edge or within 0.3 eV of it, so in a larger cell the band may take its electrons."]}, {"hydrogen_is": "a hydroxyl", "hydrogen": [{"nearest_O_Å": 1.012, "next_O_Å": 1.57, "between_those_O_Å": 2.58, "nearest_O's_metals": "In at 2.22 Å (5 O), In at 2.24 Å (4 O), In at 2.26 Å (6 O)", "Bader_charge_e": 0.62}], "trapped_electrons": {"of_the_highest_filled_level": "In with 5 O has 19% (and gains 0.64 e), In with 4 O has 12% (and gains 0.32 e)", "closest_of_those_metals": "In–In at 2.74 Å, against 3.13 in the perfect film"}, "H's_wavenumbers_cm⁻¹": [2766, 1213, 1016], "film's_change": {"furthest_move": "O by 2.46 Å", "move_over_0.5_Å": "6 O, 1 Ga and 2 In", "bonds_broken": "5 In–O and 1 Ga–O", "bonds_made": "2 In–O, 3 Ga–O and 1 Zn–O"}, "atoms_within_3.5_Å_xyz": "H 0.00 0.00 0.00; O 0.38 0.68 -0.65; O -0.55 -0.89 1.17; In -0.20 2.57 0.43; In -2.66 -0.19 -0.08; In 2.58 0.24 -0.71; O -2.13 1.74 0.56; In 1.36 -0.87 2.30; In -0.78 1.20 -2.46; O 1.20 1.86 1.96; O -2.12 -0.36 -2.09; In -0.62 -3.00 0.65; O 3.00 -0.45 1.17; O 2.36 -1.92 -1.29; O -2.39 -2.41 -0.40", "formation_energy_eV": {"r²SCAN": 0.82, "HSE06": 0.43, "DD-PBE0": 0.11, "HISS": 0.14, "HSE06, relaxed": 0.35}, "notes": ["Here, in r²SCAN, the highest filled level lies over the conduction edge or within 0.3 eV of it, so in a larger cell the band may take its electrons.", "The film doesn't go back once this form is undone, but in r²SCAN stays 0.71 eV over where it began, which could hide a gain of its own."]}], "that_level_with_the_lower_of_H⁻_and_a_hydroxyl_beside_two_trapped_electrons_eV": {"r²SCAN": 1.07, "HSE06": 0.81, "DD-PBE0": 0.48, "HISS": 0.52, "HSE06, relaxed": 0.74}, "methods_agree_on_that_one's_sign": true, "note_on_it": "In r²SCAN it rests on a shallow trap, whose electrons the band may take in a larger cell.", "notes": ["The defect was undone at 27 minima of charge +1, and the film gained under 0.05 eV at each."], "run_times": ["rough r²SCAN relaxations of a search, in our DFT code, 49 runs (169 atoms): 270 to 620 s each on 8 vCPUs (AMD EPYC, Intel Xeon).", "rough r²SCAN relaxations of a search, in our DFT code, 27 runs (168 to 169 atoms): 7 to 61 s each on one H200.", "r²SCAN single points at the search's sites, with the search for lower states, in our DFT code, 4 runs (169 atoms): 89 to 105 s each on one H200.", "rough r²SCAN relaxations of a search, in our DFT code, 2 runs (169 atoms): 32 to 37 s each on one H100.", "r²SCAN relaxation and single point, in our DFT code, 7 runs (168 to 169 atoms): 13 to 22 s each on one H200.", "single points in HSE06, DD-PBE0, HISS, with the search for lower states, in our DFT code, 17 runs (168 to 169 atoms): 37 to 60 s each on one H200.", "HSE06 relaxation and single point, in our DFT code, 9 runs (168 to 169 atoms): 21 to 29 s each on one H200.", "single points in r²SCAN, HSE06, DD-PBE0, HISS, with the search for lower states, in our DFT code (168 atoms): 146 s on one H200.", "single points in HSE06, with the search for lower states, in our DFT code (168 atoms): 36 s on one H200.", "the whole cell's rough r²SCAN force constants, by finite differences, in our DFT code, 13 runs (169 atoms): 117 to 171 s each on one H200.", "r²SCAN relaxation and single point, in our DFT code, 2 runs (169 atoms): 15 to 16 s each on one H100.", "the whole cell's rough r²SCAN force constants, by finite differences, in our DFT code, 3 runs (169 atoms): 134 to 160 s each on one H100.", "r²SCAN saddle search and single point, in our DFT code, 7 runs (169 atoms): 14 to 25 s each on one H200.", "HSE06 saddle search and single point, in our DFT code, 8 runs (169 atoms): 28 to 55 s each on one H200.", "r²SCAN saddle search and single point, in our DFT code (169 atoms): 16 s on one H100.", "the molecule H₂ in each method, in our DFT code (2 atoms): 46 s on one H200.", "r²SCAN saddle search and single point, in our DFT code, 2 runs (169 atoms): 459 to 476 s each on 8 vCPUs (AMD EPYC, Intel Xeon).", "single points in HSE06, DD-PBE0, HISS, with the search for lower states, in our DFT code, 5 runs (169 atoms): 39 to 76 s each on one H100.", "HSE06 saddle search and single point, in our DFT code, 2 runs (169 atoms): 37 to 38 s each on one H100.", "r²SCAN force constants by finite differences, in our DFT code, 8 runs (169 atoms): 11 to 17 s each on one H200.", "rough r²SCAN relaxations of a search, in our DFT code, 100 runs (168 to 169 atoms): 94 to 2,565 s each on 4 vCPUs (AMD EPYC, Intel Xeon).", "r²SCAN relaxation and single point, in our DFT code, 5 runs (168 to 169 atoms): 167 to 732 s each on 8 vCPUs (AMD EPYC, Intel Xeon).", "HSE06 relaxation and single point, in our DFT code, 3 runs (169 atoms): 27 to 40 s each on one H100.", "r²SCAN force constants by finite differences, in our DFT code, 3 runs (169 atoms): 369 to 559 s each on 8 vCPUs (AMD EPYC, Intel Xeon)."]}